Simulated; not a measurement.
{"formula": "FeBr2", "space_group": "P-3m1", "property": "the electronic and static permittivities, Born charges and optical vibrations at Γ", "method": {"name": "the dielectric response, starting from the crystal as relaxed in r²SCAN+D4", "program": "our DFT code", "run_in": "PBEsol+U", "as_run": ["Perturbation theory here doesn't take r²SCAN+D4 with spin, so the crystal was relaxed again in PBEsol+U, with a U of 3.5 eV on Fe. Its cell is then 4.3% larger, and its gap on the k-mesh is 2.47 eV."], "in_general": "Perturbation theory gives the electronic permittivity and Born charges, without dispersion corrections. Where it can't take the ground state's functional, the crystal is relaxed in another. Harmonic vibrations give the ions' part. Against measurements, r²SCAN's electronic permittivity was typically 5% off (HSE06's 2%), at worst 31% high or 66% low, and the top frequency 3%. Across 120 crystals, r²SCAN's static permittivity was typically 4% off below 20, and 21% above. Our DFT code gives the electrons' response and force constants. A repeat uses VASP. Our own scripts take slopes where VASP gives only forces or Berry phases, impose symmetry and sum rules, find the modes, and apply Gonze and Lee's formulas.", "caveats": ["In our tests on other crystals, without a U, PBEsol's electronic permittivity was typically 10% above measurement, and more at narrow gaps."]}, "notes": ["Our DFT code calculated the response to a field and the vibrations at Γ by perturbation theory in PBEsol+U, for the relaxed crystal, in its magnetic order and averaged over that order's domains."], "structure": {"cell": {"a": 3.744, "c": 6.255}, "sites": [["Fe", "1a", 0, 0, 0], ["Br", "2d", "1/3", "2/3", 0.2365]], "relaxed_in": "r²SCAN+D4", "starting_structure": "a measured one from the Crystallography Open Database"}, "values": {"electronic_permittivity": 4.17, "static_permittivity": 6.9, "refractive_index": 2.042, "birefringence": 0.32, "lowest_optical_vibration_at_Γ_in_cm⁻¹": 91, "highest_vibration_at_Γ_without_the_longitudinal_shift_in_cm⁻¹": 215, "highest_vibration_at_Γ_with_the_longitudinal_shift_in_cm⁻¹": 229}, "notes_on_the_results": {"notes": ["Perturbation theory here doesn't take r²SCAN+D4 with spin, so the crystal was relaxed again in PBEsol+U, with a U of 3.5 eV on Fe. Its cell is then 4.3% larger, and its gap on the k-mesh is 2.47 eV. In our tests on other crystals, without a U, PBEsol's electronic permittivity was typically 10% above measurement, and more at narrow gaps.", "Electronic permittivity ε∞, with the ions held: 4.60 in the plane of a and b and 3.32 along c, with a mean of 4.17. Well below the gap and above the vibrations, the mean gives a refractive index of 2.042, and the birefringence is 0.320, with the lower index for a field along c.", "Born charges in e, as means over directions: Fe +2.08 (principal values +1.17, +2.53 and +2.53), Br −1.04 (principal values −1.27, −1.27 and −0.59).", "Static permittivity, with the ions free and the cell held: 8.52 in the plane of a and b and 3.77 along c, with a mean of 6.93. Of the 2.76 that the ions add to the mean, 2.62 comes from the vibration at 157 cm⁻¹ (kinetic energy 74% Fe and 26% Br). The polar vibrations' mean frequency, weighted by what each adds and taken over inverse squares, is 159 cm⁻¹.", "Optical vibrations at Γ, without the longitudinal shift, in cm⁻¹: 91 (×2), 148, 157* (×2), 215*. Those marked * are infrared-active. The lowest one's kinetic energy is 100% Br, and the highest one's 74% Fe and 26% Br. With the field that a long polar wave brings, the highest frequency in any direction is 229 cm⁻¹."]}, "run_times": {"this_calculation": ["Our DFT code, PBEsol+U single point, 4 runs (12 atoms, spin-polarised): from 4 s to 12 s (both of those: 18 k-points, light settings) on 4 vCPUs, summing to 31 s.", "Our DFT code, PBEsol+U search for the lowest filling of the orbitals, 2 runs (12 atoms, 9 k-points, spin-polarised, light settings): 3 to 31 s each on 4 vCPUs.", "Our DFT code, PBEsol+U relaxation, 2 runs (12 atoms, spin-polarised): 14 s (120 k-points, 2 steps) and 92 s (30 k-points, 17 steps) on 16 vCPUs (AMD EPYC).", "Our DFT code, PBEsol+U single point with band energies, 2 runs (12 atoms, 120 k-points, spin-polarised): 10 s (bands at 20 k-points) and 12 s (bands at 78 k-points) on 16 vCPUs (AMD EPYC).", "Our DFT code, PBEsol+U DFPT Γ-point phonons, permittivity and Born charges with their ground state (12 atoms, 48 k-points, 64-point k-mesh for the field's response in a reduced basis, spin-polarised): 9.8 min on 16 vCPUs (AMD EPYC).", "Together these used 3.3 vCPU-hours."]}}